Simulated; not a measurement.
{"formula": "LaCr3Ti4O12", "space_group": "Im-3", "property": "Bader charges", "method": {"name": "r²SCAN+U (U = 1 eV on Cr and 1.4 eV on Ti), with Bader's analysis of the density", "program": "our DFT code", "known_error": "In our tests on over 100 crystals, our DFT code's and VASP's mean charges of an element differed by 0.01 e in the median, and by about 0.3 e at most, in perchlorates, where our DFT code's match a calculation with all the electrons."}, "notes": ["A Bader charge is not an oxidation state: in a salt it's usually smaller, and in an alloy it also counts how the atoms share the space.", "Our own script averages the atoms' charges, and gives any maximum of the density on a bond between two like atoms of a non-metal or metalloid to those atoms.", "Electrons between the atoms, as in an electride, count as an atom's unless the density has a maximum there.", "The remaining notes are on the crystal's structure and ground state.", "r²SCAN+U can choose the wrong magnetic order, or give one to a crystal that really has none."], "caution": "The crystal's structure or ground state is in some doubt; see the notes after the results.", "structure": {"cell": {"a": 7.544}, "sites": [["La", "2a", 0, 0, 0], ["Cr", "6b", 0, 0.5, 0.5], ["Ti", "8c", 0.25, 0.25, 0.25], ["O", "24g", 0, 0.1822, 0.2989]], "relaxed_in": "r²SCAN+U (U = 1 eV on Cr and 1.4 eV on Ti)", "starting_structure": "a calculated one from the Open Quantum Materials Database"}, "values": {"mean_charges_e": {"La": 2.12, "Cr": 1.49, "Ti": 2.31, "O": -1.32}, "mean_basin_volumes_Å3": {"La": 16.0, "Cr": 10.6, "Ti": 7.0, "O": 11.6}}, "ground_state": {"method": "r²SCAN+U", "program": "our DFT code", "energy_above_hull_meV_per_atom": 29, "magnetic_order": "ferromagnetic", "kind_of_order_is_decided_in_this_method": false}, "notes_on_the_results": {"notes": ["The remaining notes are on the crystal's structure and ground state.", "The lowest calculated mixture of competing phases rests on the fitted energy of Cr, with which that metal's compounds are usually off by 0.1 eV for each of its atoms, and seldom by over 0.3. Alloys and other metal-rich compounds of Cr are left out in r²SCAN+U, and one of them might lower the mixture.", "The magnetic order is undecided, since the lowest states are too close to rank with confidence.", "The crystal comes out as a metal with its U, which suits insulators: a U favours moments, and an order of charges or orbitals that would open a gap can be missed."]}, "run_times": {"this_property": ["Our DFT code, r²SCAN+U single point with Bader charges (20 atoms, 8×8×8 k-mesh, spin-polarised): 25 s on 16 vCPUs (AMD EPYC)."]}}